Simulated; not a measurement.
{"formula": "Ba6TeSe2S3", "space_group": "C2/m", "property": "band gap", "method": {"name": "HSE06, without phonons or spin–orbit coupling, but for the values that name the coupling", "program": "dft", "known_error": "In our tests on 150 semiconductors to which it gave 1 to 4 eV, HSE06 missed the measured gap by 0.3 eV on average, and was up to about 1 eV too narrow in ionic ones."}, "notes": ["The change that spin–orbit coupling makes to the gap is from HSE06 made self-consistent with it.", "In our tests on 16 gaps under 4 eV, HSE06 with the coupling was 0.2 eV narrower than measured on average, and it can be 1 eV narrower in an ionic crystal.", "Coordinates of k are in the reciprocal axes of the conventional cell."], "structure": {"cell": {"a": 20.253, "b": 4.64, "c": 9.302, "beta": 103.38}, "sites": [["Ba", "4i", 0.1656, 0, 0.5872], ["Ba", "4i", 0.1725, 0, 0.0817], ["Ba", "4i", 0.4982, 0, 0.266], ["Te", "2a", 0, 0, 0], ["Se", "4i", 0.3328, 0, 0.6653], ["S", "2c", 0, 0, 0.5], ["S", "4i", 0.3337, 0, 0.1686]], "relaxed_in": "r²SCAN+rVV10", "starting_structure": "a calculated one from the Alexandria database"}, "values": {"band_gap_eV": 2.52, "gap_type": "indirect", "valence_top_at": "Γ", "conduction_bottom_at": "zone-boundary point k = (1, 0, 0)", "least_direct_gap_eV": 2.56, "least_direct_gap_at": "zone-boundary point k = (1, 0, 0)", "band_gap_with_spin_orbit_eV": 2.37, "least_direct_gap_with_spin_orbit_eV": 2.42}, "ground_state": {"method": "r²SCAN+rVV10", "program": "dft", "energy_above_hull_meV_per_atom": 21, "band_gap_eV": 2.04, "band_gap_with_spin_orbit_eV": 1.9, "magnetic_order": "none"}, "run_times": {"this_property": ["HSE06 single point with band energies, 2 runs (12 atoms): 14 s (10 k-points, bands at 1 k-point) and 29 s (30 k-points, bands at 4 k-points) on 16 vCPUs (AMD EPYC).", "HSE06+SOC single point with band energies (12 atoms, 10 k-points, bands at 1 k-point): 87 s on 16 vCPUs (AMD EPYC).", "Together these used 35 vCPU-minutes."]}}